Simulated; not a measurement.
{"formula": "Mg3CuAg2", "space_group": "P4/mmm", "property": "orbital make-up of the electronic states", "method": {"name": "r²SCAN, with Löwdin's projections of the states", "program": "our DFT code", "known_error": "In our tests on 61 crystals, our DFT code and VASP agreed within 0.05 eV on a centre and 1 point on a share nine times in ten, but another choice of orbitals often changes a share by 10 to 60% of itself, and typically moves a centre by 0.1 eV, or by 0.3 for an early metal's d and 0.7 for a metal's p."}, "notes": ["Our DFT code projects the states on free atoms' orbitals, made orthogonal by Löwdin's method, and our own script averages over energy, so counts and shares are approximate.", "A shell's centre is the mean energy of the middle 80% of its filled states, over all its element's atoms, and its marks are the means around their 10% and 90% points. Its count includes its share of the bonds, so a formally empty shell has one too.", "Energies are from the Fermi level, and states are counted down to −12 eV. A shell may have gaps between its marks, so its centre is a mean and needn't be a level. Weight in a distant band can pull a mark far out, and the centre too.", "Densities of states are of both spins, and are converged to about 5%, except beside narrow peaks and in dips. Those at the Fermi level are averaged over about 0.1 eV, so beside a steep edge they take in its tail."], "caution": "Some of these results are doubtful; see the notes after them.", "structure": {"cell": {"a": 3.225, "c": 9.858}, "sites": [["Mg", "1a", 0, 0, 0], ["Mg", "2g", 0, 0, 0.347], ["Cu", "1d", 0.5, 0.5, 0.5], ["Ag", "2h", 0.5, 0.5, 0.1743]], "relaxed_in": "r²SCAN", "starting_structure": "a calculated one from the Alexandria database"}, "values": {"filled_shells": {"Cu 3d": {"electrons_per_atom": 9.9, "centre_eV": -3.1, "lower_mark_eV": -3.7, "upper_mark_eV": -2.6}, "Ag 4d": {"electrons_per_atom": 9.9, "centre_eV": -5.42, "lower_mark_eV": -6.1, "upper_mark_eV": -4.7}}, "states_at_the_fermi_level_per_eV_per_atom": 0.26, "mean_states_per_eV_per_atom_in_ranges_from_the_fermi_level": {"−1.5 to 0 eV": 0.31, "−0.3 to 0 eV": 0.29, "0 to 0.3 eV": 0.27, "0 to 1.5 eV": 0.25}, "shares_at_the_fermi_level_percent": {"Cu 3d": 3, "Ag 4d": 3, "the rest": 94}, "states_at_the_fermi_level_per_eV_per_atom_of_its_element": {"Cu 3d": 0.05, "Ag 4d": 0.024}}, "ground_state": {"method": "r²SCAN", "program": "our DFT code", "energy_above_hull_meV_per_atom": 21, "magnetic_order": "none"}, "notes_on_the_results": {"notes": ["Within 1.5 eV of the Fermi level the density of states, per eV and atom and averaged over about 0.1 eV, is highest (0.34) at −1.05 eV. Within 1.5 eV of the Fermi level it is lowest (0.24) at +1.15 eV.", "The rest of the states lies in shells that aren't named, such as most elements' outer s, or in no orbital, as between the atoms. At the Fermi level it is so large that the named shells are a poor description. Most metals' empty p shells aren't projected on, so their neighbours' counts and shares take in part of that weight."]}, "run_times": {"this_property": ["Our DFT code, r²SCAN single point with density of states (6 atoms, 484 k-points, 2,800-point k-mesh for the density of states): 24 s on 4 vCPUs (AMD EPYC)."]}}